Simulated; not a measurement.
{"fragment": "CH3C(CH)OH", "formula": "C3H5O", "face": "η₂-CuAl(001)", "about": "Part of a network of reactions for the thermal atomic layer deposition of CuAl on itself. The slab was cut from the crystal at rev-vdW-DF2's lattice (a = 12.064, b = 4.085, c = 6.914 Å), and is 11.3 Å thick, with its lowest 70% of atoms held and Al and Cu outermost. That cell is monoclinic, with β = 124.9°. In rev-vdW-DF2 it had the lowest surface energy of 43 endings of 6 low-index faces that aren't polar, each in its smallest cell, at chemical potentials midway between those of the film's equilibria with its two neighbouring solids. In rev-vdW-DF2's tests of this slab with Cl, CO and an adatom, a finer k-mesh than the energies' moved an energy of adsorption by up to 0.02 eV (1.6%), a wider cell (where the site was the same) by 0.01 eV (1.1%), and more held layers by 0.05 eV (3.6%), where the percentages are of those energies' mean size. The film is taken to be this form of the crystal, though it may grow in another, or be amorphous.", "method": "Plane-wave PAW DFT. rev-vdW-DF2 made the structures and vibrations, from starts that learned potentials proposed, and r²SCAN+rVV10, optB88-vdW and RPBE are single points on those structures. optB88-vdW is close kin to rev-vdW-DF2, so their agreement shows little, and RPBE has no dispersion, so it binds large fragments too weakly. A star marks what is adsorbed. Each fragment is alone in its cell on a clean face, where a film that grows is crowded and rough. Energies are electronic, with no zero-point energy unless they say so. The slab is Al60Cu55, with its lowest 80 atoms held, in a cell of 1.23 nm² by 30 Å, with a dipole correction. Its k-mesh is 2×2 shifted for structures and 3×3 shifted for energies, which are extrapolated from a Gaussian smearing of 0.2 eV. Each energy had a search for lower electronic states. rev-vdW-DF2's also tested for a magnet, and the other methods have spin only where it found one. Free molecules and solids were relaxed in rev-vdW-DF2 too, in cells and meshes of their own, and each method has one cutoff for them and the slab. Atoms count as bonded within 1.22 times the sum of their covalent radii plus 0.1 Å, and hollows of different stacking aren't told apart. Wavenumbers are with the slab held still, so by the reduced mass the stretch of a bond to one of its atoms is too low, by up to about half where that atom is much the lighter.", "search": "The learned potential PET-MAD relaxed 112 starts, which were made by docking it at random sites. It then tried 64 changes to the lowest. Another learned potential relaxed 144 more starts. DFT relaxed 5 of the proposed structures.", "known_errors": ["Against 9 binding energies of H, O and small molecules on Ru, Rh and Ir, derived from measurements, the mean absolute error was 0.33 eV (29% of the mean size) in rev-vdW-DF2, 0.49 (43%) in r²SCAN+rVV10, 0.33 (29%) in optB88-vdW and 0.29 (25%) in RPBE. In rev-vdW-DF2, all of them were too strong. RPBE's error is mostly that of NH₃ and two alkanes, which it binds too weakly or not at all. In rev-vdW-DF2, 7 differences between them of over 0.2 eV (0.61 on average) were 25% off, and 100% had the right sign. So rev-vdW-DF2 missed our pass mark (0.2 eV and 25%, with differences under 50% off and 85% right in sign). Trends between faces are barely tested. No measured case had a halogen, a precursor or a large ligand, or was on Mo or a compound.", "A random 75 early fragments were searched again, about three times as hard and from another seed. In rev-vdW-DF2 that found a state over 0.1 eV lower (3% of a mean formation energy) in 6 of them, by at most 0.8 eV. The larger ones among them had had about 50 to 65 starts on PET-MAD, where later ones have 112."], "first_starts_that_became_something_else_on_PET-MAD": {"CH3CCH* + OH*": 5}, "formation_energy_eV": {"reaction": "3 CH4(g) + H2O(g) → CH3C(CH)OH* + 4.5 H2(g)", "rev-vdW-DF2": 2.41, "r²SCAN+rVV10": 2.74, "optB88-vdW": 2.25, "RPBE": 3.55, "range": "1.30 eV, 47% of their mean size (0.49 eV without RPBE)", "signs": "agree"}, "in_rev-vdW-DF2": {"bonded": "C to 1 Al; O to 1 Al", "bonds_to_the_slab_Å": {"C1–Al(s)": [1.99], "O8–Al(s)": [2.0]}, "own_bonds_Å": {"C1–H2": 1.1, "C1–C3": 1.33, "C3–C4": 1.49, "C4–H5": 1.1, "C4–H6": 1.1, "C4–H7": 1.1, "C3–O8": 1.45, "O8–H9": 1.0}, "bader_charge_e": -0.92, "bader_charges_e": {"C1": -0.61, "H2": 0.02, "C3": 0.27, "C4": 0.04, "H5": 0.02, "H6": 0.02, "H7": 0.02, "O8": -1.23, "H9": 0.54}, "work_function_eV": {"clean": 4.09, "with_it": 3.82}, "largest_move_of_a_slab_atom_Å": 0.3, "poses_and_their_eV_above_it_on_the_structures_mesh": [["C to 1 Al; O to 1 Al", 0.0], ["C to 1 Al; O to 1 Al", 0.06], ["C to 2 Al", 0.39]], "structure_Å": "C1 0.00 0.00 2.04; H2 -0.84 0.34 2.65; C3 1.20 0.37 2.49; C4 1.60 1.26 3.62; H5 0.71 1.61 4.16; H6 2.14 2.14 3.23; H7 2.28 0.74 4.32; O8 2.38 -0.08 1.78; H9 2.20 -1.02 1.48; Al(s) -0.41 -0.86 0.29; Al(s) 2.92 0.74 0.04"}, "doubts": ["Some of these results are doubtful; see the notes after them."], "notes_on_the_results": {"doubts": ["In DFT 1 of its 5 starts didn't stay whole, and the lowest of those became CH3CCH* + OH*, so this minimum may be a high and short-lived one, whose energy is no guide to how strongly the face binds it."]}, "run_times": ["a search for a fragment's poses with the learned potential PET-MAD (124 atoms): 1,000 s on 16 vCPUs (AMD EPYC).", "relaxations with a learned potential, and not DFT (124 atoms): 27 s on one shared H100.", "rev-vdW-DF2 relaxation of a slab, 6 runs (115 to 124 atoms): 109 to 2,290 s each on 16 vCPUs (AMD EPYC, Intel Xeon).", "rev-vdW-DF2 single point on a slab, with a search for lower electronic states, 3 runs (115 to 124 atoms): 36 to 521 s each on 16 vCPUs (AMD EPYC).", "r²SCAN+rVV10 single point on a slab, with a search for lower electronic states, 2 runs (115 to 124 atoms): 228 to 278 s each on 16 vCPUs (AMD EPYC).", "optB88-vdW single point on a slab, with a search for lower electronic states, 2 runs (115 to 124 atoms): 116 to 135 s each on 16 vCPUs (AMD EPYC, Intel Xeon).", "RPBE single point on a slab, with a search for lower electronic states, 2 runs (115 to 124 atoms): 69 to 85 s each on 16 vCPUs (AMD EPYC, Intel Xeon).", "rev-vdW-DF2 force constants of an adsorbate by finite differences in the DFT code, 2 runs (124 atoms): 676 to 711 s each on 16 vCPUs (AMD EPYC)."]}